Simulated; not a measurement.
{"formula": "Au(AsF6)2", "space_group": "P-1", "property": "lattice thermal conductivity", "of": {"temperature_K": 600}, "method": {"name": "the phonons' Boltzmann equation with three-phonon, four-phonon and isotope scattering but none by spins, and wave-like tunnelling between branches, on forces from r²SCAN+rVV10", "program": "The DFT code, phono3py 4.13 and FourPhonon 1.3, with our own scripts for the force constants", "known_error": "In our tests near 300 K, some in PBEsol, crystals that were too anharmonic for this method or had imaginary modes came out at 0.3 to 4 times the measured value."}, "notes": ["The crystal is taken as perfectly ordered, and any mixing of its elements on one kind of site, as in a solid solution, would usually lower the conductivity, and greatly if their masses differ widely.", "The forces are those of the antiferromagnetic state that was calculated, at 0 K. Heat that the spins carry is left out, and so is their scattering of phonons. That scattering would lower the lattice's part, above all where the spins are disordered. In our test at 300 K, MnF₂, MnO and MnTe, and NiO and Fe₂O₃ with a U, came out at 0.7 to 1.4 times their measured conductivities, but Cr₂O₃ at 3.4 times.", "An element's sites are numbered in the order in which the structure lists them.", "Wavevectors q are in the reciprocal axes of the conventional cell.", "The values leave out spin–orbit coupling.", "The remaining notes are on the crystal's structure and ground state.", "Without a U, the gap in r²SCAN+rVV10 of a compound with moments on an open d shell can be several times too narrow.", "With spin–orbit coupling a gap in r²SCAN+rVV10 is usually too narrow, so it needn't be nearer the real one than the gap without.", "r²SCAN+rVV10 can choose the wrong magnetic order, or give one to a crystal that really has none."], "caution": "Some of these results are doubtful; see the notes after them.", "structure": {"cell": {"a": 5.063, "b": 5.093, "c": 8.303, "alpha": 76.29, "beta": 88.09, "gamma": 69.66}, "sites": [["Au", "1a", 0, 0, 0], ["As", "2i", 0.2457, 0.5325, 0.7307], ["F", "2i", 0.103, 0.2685, 0.2621], ["F", "2i", 0.1764, 0.2999, 0.6371], ["F", "2i", 0.2129, 0.2997, 0.9349], ["F", "2i", 0.2948, 0.7603, 0.5586], ["F", "2i", 0.3173, 0.744, 0.8645], ["F", "2i", 0.4003, 0.6683, 0.2375]], "relaxed_in": "r²SCAN+rVV10", "starting_structure": "a guess, made by putting other elements into another crystal's structure, and relaxing or resizing it with learned potentials"}, "values": {"conductivity_W_per_m_K": null}, "ground_state": {"method": "r²SCAN+rVV10", "program": "dft", "energy_above_hull_meV_per_atom": 0, "magnetic_order": "antiferromagnetic"}, "notes_on_the_results": {"notes": ["The conductivity isn't settled, since at 600 K the calculated widths of its phonons are on average 20.3% of their frequencies, counting none as over 100%, and we trust this perturbation theory only up to 8%. Without four-phonon scattering, whose calculated rates are unsure once they are so high, the mean width would be 6.2%. The fitted force constants give no imaginary phonon.", "Much of the heat would pass by tunnelling between modes, which this method overestimates in a crystal of weakly bound layers, chains or molecules. The solution itself came to 0.69 W/(m K), as a mean over directions. That and the figures below may be far off, and count as no values. In our tests, crystals that were too anharmonic mostly came out at 0.4 to 0.9 times their measured conductivities, but CuI at 4 times. The force constants were fitted to the forces in 70 randomly displaced supercells, with Born charges found by perturbation theory with PBEsol+U, on the crystal as relaxed in that, with a U of 2.5 eV on Au.", "By direction, the solution came to 0.66 W/(m K) along a, 0.83 along b and 0.61 along c, and its principal values are 0.51, 0.73 and 0.84. The lowest lies 37° from the normal to a and b. The lowest isn't settled, since much of it is tunnelling between modes, which this method overestimates across weakly bound layers or chains. The middle principal value, 0.73, may be too high, since 83% of it is tunnelling between modes, which this method overestimates across weakly bound chains or molecules.", "The heat capacity is 2.97 MJ/(m³ K). In displacements as large as classical thermal motion's, the cubic forces are 21% of the harmonic ones. The strongest bonds set that figure, which says little of a loosely held atom. Over all the modes, most of which carry little heat, the phonons' widths are on average 20.3% of their frequencies, and would be 6.2% without four-phonon scattering. Four-phonon collisions make 41% of the scattering of those that carry the heat.", "Half of the heat is carried by phonons below 36 cm⁻¹, and nine tenths below 442, in a spectrum that reaches 780 and whose widest gap runs from 540 to 640. Half is carried by free paths of over 1.0 nm, in modes that hold 1.6% of the heat capacity. Half is carried by phonons that are faster than 1.5 km/s, and half by those that live longer than 0.74 ps. These medians follow whichever modes still carry the heat, so more scattering can raise them.", "By frequency, in steps of 50 cm⁻¹ from zero, the shares of the heat are 61, 6, 3, 4, 2, 2, 6, 5, 3 and 5%, with 4% above 500. By branch, counted from the lowest at each wavevector, the first 6 carry 18, 21, 23, 1, 1 and 1%, and the other 39 together 35%.", "These are the 8 modes with the largest shares of the heat on this mesh of 567 wavevectors, each with its number of equivalent wavevectors, its frequency, speed and lifetime, and their joint share: branch 3 at q = (0, 1/9, 0), ×2, 23 cm⁻¹, 2.9 km/s, 4.7 ps, 3.2%; branch 3 at q = (0, 0, 1/7), ×2, 16 cm⁻¹, 2.7 km/s, 4.5 ps, 2.1%; branch 3 at q = (0, 1/9, 1/7), ×2, 27 cm⁻¹, 2.8 km/s, 3.1 ps, 1.9%; branch 3 at q = (1/9, 1/9, 0), ×2, 23 cm⁻¹, 2.6 km/s, 2.8 ps, 1.6%; branch 2 at q = (0, 1/9, 0), ×2, 12 cm⁻¹, 1.7 km/s, 6.2 ps, 1.6%; branch 3 at q = (1/9, 1/9, 1/7), ×2, 24 cm⁻¹, 2.5 km/s, 3.1 ps, 1.5%; branch 1 at q = (0, 1/9, 0), ×2, 11 cm⁻¹, 1.7 km/s, 5.4 ps, 1.3%; branch 2 at q = (1/9, 0, 0), ×2, 12 cm⁻¹, 2.3 km/s, 2.9 ps, 1.3%. The modes nearest Γ also stand for the longer waves that the mesh misses, so their shares, and those of the lowest frequencies, depend on the mesh. The four-phonon rates are sampled at random, so the lifetime and share of a mode that is scattered mostly that way can be far off.", "It would be 29% higher without four-phonon scattering, the same with one isotope of each element, and the same by relaxation times. Tunnelling between modes gives 75% of it, or 0.52 W/(m K), which is left out of the shares of the heat above. Our own correction for the longest sound waves, which phono3py's mesh samples poorly, gives 3% of the conductivity. In grains of 100 nm, whose walls scatter every phonon, it is 0.69 W/(m K), or 100% as much. That includes 0.52 W/(m K) of tunnelling, which was calculated again with the walls' scattering added to the modes' widths. Of the heat in those grains, tunnelling aside, half is carried below 38 cm⁻¹ and nine tenths below 443, and the lowest three branches carry 61%. Tunnelling isn't calculated again for the mean values without four-phonon scattering and with one isotope of each element, but is held at 0.52 W/(m K).", "By the fitted force constants, the lowest optical mode at Γ is 62 cm⁻¹, with 67% of its kinetic energy on F (19% on F4 and 17% on F1) and 33% on As; and the lowest mode of the waves that double the cell, at q = (0, 0, 1/2), is 14 cm⁻¹, moving the atoms mostly along b, with 39% of its kinetic energy on Au, 37% on F and 24% on As. Under 40 cm⁻¹ the fit can be off by tens of cm⁻¹, and can hide a weak instability. A mode can be low because its atoms are heavy, so these shares needn't show which atom is held most loosely.", "At 600 K its phonons are strongly damped. Heat then also shifts their frequencies, which is left out, and can change the value by a third or more.", "In its harmonic spectrum, by frozen waves, a mode at Γ or on the zone's boundary is too soft, beside the calculation's noise, to be sure of its frequency or that it's real.", "The remaining notes are on the crystal's structure and ground state.", "The ground state's band edges weren't searched for again with spin–orbit coupling, so its gap with that may be too wide."]}, "run_times": {"this_property": ["Drawing of randomly displaced supercells: 3 s on 4 vCPUs (AMD EPYC).", "r²SCAN+rVV10 single point, 74 runs (spin-polarised): from 21 s (90 atoms, 6 k-points) to 2.9 min (150 atoms, 12 k-points) on 16 vCPUs (AMD EPYC), summing to 76 min.", "PBEsol+U single point, 2 runs (30 atoms, 24 k-points, spin-polarised): 9 to 12 s each on 16 vCPUs (AMD EPYC).", "PBEsol+U search for the lowest filling of the orbitals (30 atoms, 8 k-points, spin-polarised, light settings): 16 s on 4 vCPUs (AMD EPYC).", "PBEsol+U relaxation, 3 runs (30 atoms, spin-polarised): from 14 s (24 k-points, 2 steps) to 41 s (24 k-points, 14 steps) on 16 vCPUs (AMD EPYC), summing to 85 s.", "PBEsol+U single point with band energies, 2 runs (30 atoms, 90 k-points, spin-polarised): 32 s (bands at 35 k-points) and 42 s (bands at 69 k-points) on 16 vCPUs (AMD EPYC).", "PBEsol+U DFPT permittivity and Born charges with their ground state (30 atoms, 36 k-points, further k-points of its own for the field's response, spin-polarised): 2.6 min on 16 vCPUs (AMD EPYC).", "phono3py and FourPhonon, phonon Boltzmann transport with three-phonon scattering and randomly sampled four-phonon processes, after a fit of force constants to given forces (15 atoms, 567 three-phonon q-points): 13 min on 16 vCPUs (AMD EPYC).", "Together these used 25 vCPU-hours."]}}